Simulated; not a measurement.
{"formula": "LiAl(PO4)(OH)", "space_group": "P-1", "property": "the electronic and static permittivities, Born charges and optical vibrations at Γ", "method": {"name": "the dielectric response, starting from the crystal as relaxed in HSE06", "program": "our DFT code", "run_in": "HSE06", "as_run": ["Our DFT code calculated the response to a field and the vibrations at Γ by perturbation theory in HSE06, for the relaxed crystal. The force constants come from a coarser k-mesh than usual, and are corrected by the change that r²SCAN shows between the two."], "by_quantity": ["birefringence: HSE06, of the electrons alone, at long wavelengths; in size", "refractive index: HSE06, of the electrons alone, at long wavelengths"], "in_general": "Perturbation theory gives the electronic permittivity and, except in most magnets, the Born charges. Where it can't take the ground state's functional, another stands in. Harmonic vibrations give the ions' part. Against measurements, r²SCAN's electronic permittivity was typically 5% off (HSE06's 2%), at worst 31% high or 66% low, and the top frequency 3%. Across 120 crystals, r²SCAN's static permittivity was typically 4% off below 20, and 21% above. Our DFT code gives the electrons' response and force constants. A repeat uses VASP. Our own scripts take slopes where runs give only forces or Berry phases, impose symmetry and sum rules, find the modes, and apply Gonze and Lee's formulas."}, "notes": ["Our DFT code calculated the response to a field and the vibrations at Γ by perturbation theory in HSE06, for the relaxed crystal. The force constants come from a coarser k-mesh than usual, and are corrected by the change that r²SCAN shows between the two."], "values": {"electronic_permittivity": 2.59, "static_permittivity": 7.0, "refractive_index": 1.609, "birefringence": 0.029, "lowest_optical_vibration_at_Γ_in_cm⁻¹": 140, "highest_vibration_at_Γ_without_the_longitudinal_shift_in_cm⁻¹": 3610, "highest_vibration_at_Γ_with_the_longitudinal_shift_in_cm⁻¹": 3633}, "structure": {"cell": {"a": 5.034, "b": 5.196, "c": 7.055, "alpha": 106.56, "beta": 109.27, "gamma": 97.9}, "sites": [["Li", "2i", 0.2501, 0.6082, 0.1826], ["Al", "1a", 0, 0, 0], ["Al", "1b", 0, 0, 0.5], ["H", "2i", 0.3389, 0.0687, 0.345], ["P", "2i", 0.3257, 0.6422, 0.7668], ["O", "2i", 0.1238, 0.6754, 0.8912], ["O", "2i", 0.1382, 0.9581, 0.2741], ["O", "2i", 0.2625, 0.7933, 0.6066], ["O", "2i", 0.3008, 0.3336, 0.6598], ["O", "2i", 0.3558, 0.2414, 0.0753]], "relaxed_in": "HSE06", "starting_structure": "a measured one from the Crystallography Open Database"}, "notes_on_the_results": {"notes": ["Electronic permittivity ε∞, with the ions held: principal values of 2.55, 2.58 and 2.64, with a mean of 2.59. Well below the gap and above the vibrations, the mean gives a refractive index of 1.609, and the birefringence is 0.029.", "Born charges in e, as means over directions, with their range over an element's sites: Li +1.10, Al +3.14 to +3.25, H +0.54, P +3.46, O −1.72 to −1.48.", "Static permittivity, with the ions free and the cell held: principal values of 6.59, 6.92 and 7.46, with a mean of 6.99. Of the 4.40 that the ions add to the mean, 0.61 comes from the vibration at 448 cm⁻¹ (kinetic energy 45% Al, 38% O and 14% Li), 0.51 from that at 468 cm⁻¹ (63% O and 24% Al) and 0.38 from that at 371 cm⁻¹ (65% Al and 24% O). The lowest vibration that adds 0.1 or more is at 193 cm⁻¹ (70% O and 18% Li), and adds 0.19. The polar vibrations' mean frequency, weighted by what each adds and taken over inverse squares, is 367 cm⁻¹.", "Optical vibrations at Γ, without the longitudinal shift, run from 140 to 3610 cm⁻¹, and number 51. The lowest one's kinetic energy is 88% O and 10% P, and the highest one's 94% H. With the field that a long polar wave brings, the highest frequency in any direction is 3633 cm⁻¹."]}, "run_times": {"this_calculation": ["Our DFT code, HSE06 DFPT Γ-point phonons with their ground state (18 atoms, 36 k-points): 10 min on 16 vCPUs (AMD EPYC).", "Our DFT code, r²SCAN DFPT Γ-point phonons with their ground state, 2 runs (18 atoms): 9 s (36 k-points) and 16 s (72 k-points) on 16 vCPUs (AMD EPYC).", "Our DFT code, HSE06 single point (18 atoms, 18 k-points): 18 s on 16 vCPUs (AMD EPYC).", "Our DFT code, HSE06 DFPT permittivity and Born charges with their ground state (18 atoms, 18 k-points): 4.7 min on 16 vCPUs (AMD EPYC).", "Together these used 4.1 vCPU-hours."]}}